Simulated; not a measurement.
{"formula": "LaAgOTe", "space_group": "P4/nmm", "property": "point defect", "of": {"defect": "Te on O's site"}, "method": {"name": "r²SCAN supercell at one k-point, searched from several starting structures in PBEsol, corrected for its size, and set against HSE06's band edges", "program": "VASP 6.6.1, with our DFT code for the band edges and the permittivity, and pydefect 0.10.1 for the correction", "known_error": "This sort of defect wasn't checked systematically, but donors' levels deeper than 0.1 eV were 0.4 eV from measured ones on average, and anion vacancies' 0.6 eV, and localised holes were up to 0.8 eV too deep; formation energies were 0.5 eV off for Schottky and Frenkel pairs, nearly all in halides, and a like calculation of neutral oxygen vacancies was 0.8 eV off."}, "notes": ["Charges from +2 to −2 were calculated, in a supercell of 48 atoms whose images lie 9.5 Å apart. There, at one mean-value k-point, away from Γ, VASP relaxed 18 defect structures with PBEsol, and then, with r²SCAN, the best at each charge that the defect held. A relaxation stops, often at its first step in the second functional, once it is predicted to gain under 4 meV more in the first or 8 meV in the second, and that gain is counted. One that runs out of steps may have up to 50 meV left. The size correction (after Kumagai and Oba) uses a static permittivity of 17 to 21 by axis.", "O₂ is taken as no richer than at 1000 K and 1 bar, and all else is at 0 K.", "The remaining notes are on the crystal's structure and ground state.", "r²SCAN puts Cu's and Ag's filled d levels too high, so such a compound's gap is typically 0.6 to 1.1 eV too narrow, and can close.", "With spin–orbit coupling a gap in r²SCAN is usually too narrow, so it needn't be nearer the real one than the gap without."], "caution": "Some of these results are doubtful; see the notes after them.", "values": {"host_band_gap_eV": 2.4, "stable_charges": [1, 0, -2], "further_charges_may_be_stable": true, "transition_levels": [{"charges": "+1/0", "above_valence_band_eV": 0.19, "below_conduction_band_eV": 2.21}, {"charges": "0/-2", "above_valence_band_eV": 2.0, "below_conduction_band_eV": 0.4}], "formation_energy_with_fermi_level_at_valence_band_top_eV": {"+1": 3.82, "0": 4.01, "-1": 6.08, "-2": 8.01}, "formation_energy_with_fermi_level_in_mid_gap_eV": 4.01, "growth_for_these_energies": {"favours_the_defect": "most", "chemical_potentials_from_elements_at_0_K_eV": {"Te": -0.2, "O": -3.71}, "in_equilibrium_with": ["solid LaAgTe₂ from Alexandria"]}, "opposite_growth": {"chemical_potentials_from_elements_at_0_K_eV": {"Te": -0.34, "O": -2.19}, "in_equilibrium_with": ["elemental Ag", "solid La₂O₃ from the Materials Project", "solid La₆TeO₁₂ (structure by analogy)"], "adds_to_formation_energy_eV": 1.66}, "unpaired_electrons": {"+1": 1, "0": 0, "-2": 0}, "capture_of_a_carrier": {"charge_before": -2, "captures": "hole", "zero_phonon_line_eV": 1.93, "relaxation_energy_eV": 0.41, "mean_phonon_energy_meV": 16, "huang_rhys_factor": 25.9, "classical_barrier_to_nonradiative_capture_eV": 1.41, "emission_peak_if_radiative_eV": 1.52, "emission_width_at_300_K_eV": 0.35}}, "structure": {"origin_choice": 2, "cell": {"a": 4.236, "c": 9.983}, "sites": [["Ag", "2a", 0.75, 0.25, 0], ["La", "2c", 0.25, 0.25, 0.3838], ["O", "2b", 0.75, 0.25, 0.5], ["Te", "2c", 0.25, 0.25, 0.802]], "relaxed_in": "r²SCAN", "starting_structure": "a calculated one, made by putting other elements into a structure from the Materials Project or the Crystallography Open Database and relaxing it with the learned potential PET-OMat"}, "ground_state": {"method": "r²SCAN", "program": "our DFT code", "energy_above_hull_meV_per_atom": 0, "magnetic_order": "none"}, "notes_on_the_results": {"notes": ["Aligned by the mean electrostatic potential, HSE06's valence-band top lies 0.30 eV below r²SCAN's, and its conduction-band bottom 0.08 eV above r²SCAN's, whose gap is 2.01 eV with the supercell's settings. These values leave out spin–orbit coupling, which narrows the ground state's gap by 0.23 eV. Unless it is said below, a deep level stays put while those edges move, so its depth changes by that edge's shift.", "At the level (+1/0) the hole is localised on and around one Te (one with 4 La neighbours), though it is at the point of spreading. Its energy is taken from the orbital that it empties, in the distorted cell with that orbital filled, since r²SCAN would spread it out, and moves with the valence-band top from r²SCAN to HSE06. In our tests holes that spread this far over their neighbours came out 0.2 to 0.3 eV too deep in a cell of the usual size. The level (0/−2) takes more than one electron at once, but there the charge −1 lies 0.07 eV higher, so near that a negative U isn't shown.", "At a charge of 0, it has 4 La at 2.91 to 2.99 Å, 4 O at 3.07 to 3.41 Å and 1 Te at 3.53 Å, where O had 4 La at 2.41 Å, 4 O at 3.00 Å and 1 Te at 3.68 Å, and lies 0.4 Å off the site, and 2 La atoms have moved 0.8 Å away from the defect's site. At a charge of −2, it has 4 La at 2.98 to 3.04 Å, 4 O at 3.00 to 3.62 Å and 1 Te at 3.43 Å, where O had 4 La at 2.41 Å and 4 O at 3.00 Å, and lies 0.6 Å off the site, and one O atom has moved 1.0 Å off its site. At a charge of +1 the defect has the localised hole. 20% of its orbital is on one Te, with 19% on another Te and 7% on one Ag, up to 5.1 Å away. The first Te's 4 bonds to La, of 2.91 to 2.99 Å, lengthen by between 0.01 and 0.10 Å. The Te moves 0.18 Å relative to those neighbours.", "At a charge of −2 the defect can capture a hole from the valence-band top, which frees 1.93 eV. The atoms then move, by 7.4 amu^½ Å in mass-weighted distance, and give 0.41 eV to phonons, so the emission peaks at 1.52 eV. Of that relaxation, 0.11 eV is the correction for the cell's size, mostly for the ions' polarisation beyond it. The motion and its forces are only those within the cell. By the forces that set off that motion, the phonons' mean energy is 16 meV, and so the Huang–Rhys factor is 26. That makes the band 0.19 eV wide at half its height in the cold, and 0.35 eV at 300 K. The two states' parabolas cross 1.4 eV up, which is the classical barrier to capture without light. Any error in HSE06's gap passes into these energies. This capture is at the level (−1/−2), 1.93 eV above the valence-band top and 0.47 eV below the conduction-band bottom. That isn't among the levels above, since the state at a charge of −1 misses being stable by 0.07 eV where it comes nearest. In that state, with one unpaired electron and 64% of the atoms' spin on two Ag, two Te and one La, it has 4 La at 2.91 to 3.01 Å, 4 O at 3.03 to 3.51 Å and 1 Te at 3.47 Å, where O had 4 La at 2.41 Å and 4 O at 3.00 Å, and lies 0.5 Å off the site, and 2 La atoms have moved 0.8 to 0.9 Å away from the defect's site. Stiff modes rule the phonons' mean energy, so the Huang–Rhys factor is a lower bound. In our tests in GaN, this method's emission peaks were 0.15 to 0.9 eV too low.", "At a charge of −2 at least one starting structure didn't settle, or rearranged the whole cell, and is left out. Much of the conduction-band bottom lies on La, whose 4f levels r²SCAN misplaces, so the defect's levels are less sure than usual.", "At a charge of +1 the hole is no deeper than so loose a carrier can come out too deep, so it may not be localised at all. An electron that might trap itself beside it wasn't sought. Only the nearest neighbours are listed, so longer bonds may be left out."]}, "run_times": {"this_property": ["Our DFT code, r²SCAN single point (8 atoms, 64 k-points): 4 s on 4 vCPUs (AMD EPYC).", "Our DFT code, HSE06 single point with band energies (8 atoms, 64 k-points, bands at 2 k-points): 66 s on 16 vCPUs (Intel Xeon).", "Our DFT code, r²SCAN single point with band energies (8 atoms, 147 k-points, bands at 4 k-points): 6 s on 4 vCPUs (AMD EPYC).", "Our DFT code, r²SCAN DFPT Γ-point phonons, permittivity and Born charges with their ground state (8 atoms, 100 k-points, further k-points of its own for the field's response): 32 s on 16 vCPUs (AMD EPYC).", "pydefect, finite-size charge corrections, 26 runs: 2 to 4 s each on 4 vCPUs, summing to 78 s.", "Its runs, timed or not, include those on the perfect crystal, and any on an element, but not those behind its hull of competing phases."]}}